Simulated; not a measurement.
{"material": "I4/mmm WSi₂(101) on P6₃/mmc Tm(0001)", "family": "joints between two conductors", "design": {"substrate": "Tm", "film": "WSi2", "fit": 1}, "method": "One abrupt interface between two stoichiometric slabs in vacuum, at 0 K, with the film strained to the substrate. Indices are on the axes of each space group's standard setting. Each crystal was relaxed beforehand in r²SCAN+rVV10 in VASP. The learned potential PET-MAD ranked its faces and endings, and with D3 chose the arrangement, and but for magnetic metals and some other magnets set the film's thinning and inner displacements and each slab's far face, which DFT holds as they are. r²SCAN+rVV10 in our DFT code (PAW, 480 eV, dipole correction) relaxed up to 6 Å on each side of the interface, and the same atoms of each slab alone, for up to three pairs of endings. The values are those of the pair with the highest work of separation less the cost of its two cuts, which is the potential's less what the bare slabs gain in DFT.", "check_against_measurements": {"summary": "The works were compared with published values for 30 pairs. The 6 pairs of solid elements, whose values rest on estimated surface energies, were 0.27 J/m² off (root mean square), but the 24 of a metal on a carbide, nitride or boride, mostly measured as liquid drops and then raised by 28% (the median by which the solid metals' calculated surface energies exceed their liquids' measured surface tensions), were 1.3 J/m² too high on average, and their differences hardly beat predicting none (1.15 against 1.26 J/m²). The work functions of 41 faces, nearly all of elements, were 0.31 eV off, and 0.11 eV too low on average. Works between other compounds, and the distance, are unchecked. About a fifth of the library was added after this comparison: most of its magnets, ordered alloys and semimetals, every crystal of over 24 atoms, and those with Pr, Nd or a noble gas.", "properties": {"work of separation": {"bar": "missed, with an error in a change of 1.18 J/m², against a bar of 0.45 and 1.44 for predicting no change", "least_change_taken_as_resolved": "1.45 J/m²"}, "contact potential": {"bar": "missed, with an error in a change of 0.41 eV, against a bar of 0.30 and 0.82 for predicting no change", "least_change_taken_as_resolved": "0.45 eV"}}}, "known_limit": "Where our DFT code holds a lanthanide's 4f shell in the core, it uses pslibrary's PAW files with an added f projector. That projector was set by agreement with VASP, so a repeat in VASP isn't wholly independent.", "warnings": ["The 4f electrons of Tm are held in the core, as for a trivalent atom, by pslibrary's PAW files with an added f projector that was set by agreement with VASP.", "Nothing tests how far the two crystals would react in time, or whether this interface could be grown. Other faces, endings or oxygen contents can give very different values."], "substrate": {"formula": "Tm", "space_group": "P6_3/mmc", "lattice_lengths_A": [3.548, 3.548, 5.491], "face": "(0001)", "cells_in_the_ending": 1, "outer_planes_before_relaxing": "Tm, Tm at 2.7 Å", "bare_work_function_eV": 3.42}, "film": {"formula": "WSi2", "space_group": "I4/mmm", "lattice_lengths_A": [3.204, 3.204, 7.795], "face": "(101)", "cells_in_the_ending": 1, "outer_planes_before_relaxing": "Si, W at 1.0 Å, Si at 2.0 Å, Si at 3.0 Å", "on_the_relaxed_bare_face": "each element's outermost atom lies at a depth of 0.0 Å for Si and 0.9 Å for W", "note": "The lattice lengths are the unstrained crystal's, and the bare levels the strained film's.", "bare_work_function_eV": 5.19}, "fit": "7 cells of WSi₂(101) on 9 of Tm(0001), with [1-5-1] along [5-4-10], in 98.1 Å² and 129 atoms; the film is strained by +4.0% and −0.1% in the plane and −0.8% along its normal", "values": {"work_of_separation_J_per_m2": 3.73, "shortest_distance_across_A": 2.74, "contact_potential_eV": 1.76}, "standard_errors": {}, "definitions": {"work_of_separation_J_per_m2": "The energy to part the interface into two relaxed slabs, with the film still strained.", "shortest_distance_across_A": "The shortest distance between an atom of the substrate and one of the film.", "contact_potential_eV": "The film's work function less the substrate's, on the bare faces that join."}, "search": ["the learned potential PET-MAD, with D3's dispersion, relaxed 32 placings, and has a work of separation of 3.75 J/m² for this one", "Tm ends, before relaxing and in one cell of its face, in Tm, Tm at 2.7 Å", "WSi₂ ends, before relaxing and in one cell of its face, in Si, W at 1.0 Å, Si at 2.0 Å, Si at 3.0 Å", "the potential has no spin, and was given Y in place of Tm"], "other_endings": [], "bonding": "shortest distance across 2.74 Å (Si–Tm, the film's atom first); contacts within 1.17 times their covalent radii and 0.7 Å of both atoms' shortest: Si–Tm 22.4 per nm² at 2.74–3.32 Å, W–Tm 10.2 per nm² at 3.06–3.40 Å", "structure": {"cell_A": [[-1.774, 9.218, 0.0], [-10.644, 0.0, 0.0], [0.0, 0.0, 38.4]], "symbols": "Tm Tm Tm Tm Tm Tm Tm Tm Tm Tm Tm Tm Tm Tm Tm Tm Tm Tm Tm Tm Tm Tm Tm Tm Tm Tm Tm Tm Tm Tm Tm Tm Tm Tm Tm Tm Tm Tm Tm Tm Tm Tm Tm Tm Tm Si W Si Si W Si Si W Si Si W Si Si W Si Si W Si Si W Si Si W Si Si W Si Si W Si Si W Si Si W Si Si W Si Si W Si Si W Si Si W Si Si W Si Si W Si Si W Si Si W Si Si W Si Si W Si Si W Si Si W Si Si W Si Si W Si Si W Si Si W Si", "substrate_atoms": 45, "positions_from_the_learned_potential_A": [[-5.32, 1.01, 7.16], [-7.1, 2.05, 9.95], [-5.32, 1.02, 12.84], [-7.07, 2.13, 15.81], [-5.41, 1.26, 19.05], [-7.1, 4.08, 7.16], [-8.87, 5.12, 9.95], [-7.1, 4.1, 12.84], [-8.84, 5.14, 15.74], [-7.3, 4.12, 19.04], [-8.87, 7.16, 7.16], [-10.64, 8.19, 9.95], [-8.87, 7.17, 12.84], [-10.61, 8.16, 15.65], [-9.1, 6.98, 18.98], [-1.77, 1.01, 7.16], [-3.55, 2.05, 9.95], [-1.77, 1.02, 12.84], [-3.54, 2.04, 15.82], [-1.53, 1.03, 18.59], [-3.55, 4.08, 7.16], [-5.32, 5.12, 9.95], [-3.55, 4.1, 12.84], [-5.33, 5.18, 15.88], [-3.37, 4.27, 18.76], [-5.32, 7.16, 7.16], [-7.1, 8.19, 9.95], [-5.32, 7.17, 12.84], [-7.15, 8.26, 15.89], [-5.32, 7.51, 18.96], [-8.87, 1.01, 7.16], [-10.64, 2.05, 9.95], [-8.87, 1.02, 12.84], [-10.61, 1.97, 15.63], [-8.81, 0.86, 18.55], [-10.64, 4.08, 7.16], [-1.77, 5.12, 9.95], [-10.64, 4.1, 12.84], [-1.77, 5.06, 15.64], [-10.58, 3.92, 18.37], [-1.77, 7.16, 7.16], [-3.55, 8.19, 9.95], [-1.77, 7.17, 12.84], [-3.58, 8.16, 15.72], [-1.69, 7.11, 18.37], [-10.56, 1.54, 31.24], [-8.63, 3.09, 30.36], [-9.01, 0.67, 29.47], [-0.8, 0.85, 28.49], [-9.56, 2.37, 27.47], [-11.72, 9.16, 26.51], [-8.07, 1.43, 25.54], [-10.49, 1.63, 24.57], [-8.61, 3.16, 23.57], [-9.02, 0.71, 22.58], [-9.16, 4.86, 21.66], [-9.49, 2.53, 20.72], [-6.25, 2.86, 31.24], [-4.32, 4.41, 30.36], [-4.7, 1.98, 29.47], [-7.13, 2.17, 28.49], [-5.25, 3.69, 27.47], [-5.63, 1.25, 26.51], [-3.76, 2.74, 25.54], [-6.18, 2.94, 24.58], [-4.27, 4.44, 23.58], [-4.69, 1.98, 22.62], [-4.81, 6.09, 21.7], [-5.15, 3.68, 20.84], [-10.3, 8.12, 31.24], [-6.6, 0.46, 30.36], [-8.75, 7.25, 29.47], [-11.19, 7.44, 28.49], [-9.3, 8.96, 27.47], [-9.69, 6.52, 26.51], [-7.82, 8.01, 25.54], [-10.24, 8.21, 24.57], [-6.57, 0.51, 23.58], [-8.77, 7.27, 22.59], [-7.12, 2.2, 21.7], [-9.19, 9.1, 20.82], [-4.22, 0.22, 31.24], [-2.3, 1.77, 30.36], [-4.45, 8.57, 29.47], [-6.88, 8.75, 28.49], [-3.22, 1.06, 27.47], [-5.38, 7.84, 26.51], [-1.73, 0.11, 25.54], [-4.15, 0.3, 24.59], [-2.25, 1.82, 23.59], [-4.43, 8.56, 22.64], [-2.78, 3.46, 21.69], [-3.16, 1.01, 20.82], [-8.28, 5.49, 31.24], [-6.35, 7.04, 30.36], [-6.73, 4.62, 29.47], [-9.16, 4.8, 28.49], [-7.27, 6.32, 27.47], [-7.66, 3.89, 26.51], [-5.79, 5.37, 25.54], [-8.21, 5.58, 24.57], [-6.31, 7.07, 23.58], [-6.73, 4.62, 22.61], [-6.85, 8.75, 21.72], [-7.15, 6.37, 20.85], [-3.97, 6.81, 31.24], [-2.04, 8.36, 30.36], [-2.42, 5.93, 29.47], [-4.85, 6.12, 28.49], [-2.97, 7.64, 27.47], [-3.35, 5.21, 26.51], [-1.48, 6.69, 25.54], [-3.89, 6.89, 24.58], [-2.0, 8.41, 23.58], [-2.4, 5.94, 22.58], [-0.77, 0.89, 21.7], [-2.96, 7.77, 20.77], [-1.94, 4.17, 31.24], [-10.66, 5.72, 30.36], [-11.03, 3.3, 29.47], [-2.83, 3.49, 28.49], [-11.58, 5.01, 27.47], [-1.33, 2.57, 26.51], [-10.1, 4.06, 25.53], [-1.87, 4.26, 24.57], [-10.63, 5.79, 23.55], [-11.03, 3.34, 22.56], [-11.19, 7.52, 21.66], [-11.57, 5.23, 20.65]], "relaxed_positions_A": [[-5.32, 1.01, 7.16], [-7.1, 2.05, 9.95], [-5.32, 1.02, 12.84], [-7.05, 2.15, 15.64], [-5.4, 1.33, 18.84], [-7.1, 4.08, 7.16], [-8.87, 5.12, 9.95], [-7.1, 4.1, 12.84], [-8.8, 5.18, 15.62], [-7.3, 4.14, 18.79], [-8.87, 7.16, 7.16], [-10.64, 8.19, 9.95], [-8.87, 7.17, 12.84], [-10.6, 8.15, 15.53], [-9.19, 6.96, 18.84], [-1.77, 1.01, 7.16], [-3.55, 2.05, 9.95], [-1.77, 1.02, 12.84], [-3.52, 2.02, 15.69], [-1.48, 0.99, 18.4], [-3.55, 4.08, 7.16], [-5.32, 5.12, 9.95], [-3.55, 4.1, 12.84], [-5.29, 5.17, 15.69], [-3.37, 4.2, 18.51], [-5.32, 7.16, 7.16], [-7.1, 8.19, 9.95], [-5.32, 7.17, 12.84], [-7.16, 8.28, 15.69], [-5.34, 7.53, 18.7], [-8.87, 1.01, 7.16], [-10.64, 2.05, 9.95], [-8.87, 1.02, 12.84], [-10.58, 1.98, 15.51], [-8.76, 0.86, 18.32], [-10.64, 4.08, 7.16], [-1.77, 5.12, 9.95], [-10.64, 4.1, 12.84], [-1.76, 5.05, 15.49], [-10.61, 3.91, 18.15], [-1.77, 7.16, 7.16], [-3.55, 8.19, 9.95], [-1.77, 7.17, 12.84], [-3.59, 8.18, 15.57], [-1.8, 7.1, 18.13], [-10.58, 1.54, 31.01], [-8.66, 3.09, 30.13], [-9.03, 0.67, 29.24], [-0.82, 0.85, 28.26], [-9.58, 2.37, 27.23], [-11.74, 9.16, 26.28], [-8.09, 1.44, 25.3], [-10.51, 1.64, 24.34], [-8.62, 3.17, 23.33], [-9.01, 0.74, 22.34], [-9.15, 4.88, 21.42], [-9.49, 2.54, 20.47], [-6.27, 2.86, 31.01], [-4.35, 4.41, 30.13], [-4.72, 1.99, 29.24], [-7.16, 2.17, 28.26], [-5.27, 3.69, 27.23], [-5.66, 1.26, 26.28], [-3.78, 2.75, 25.31], [-6.19, 2.95, 24.35], [-4.29, 4.46, 23.34], [-4.69, 2.0, 22.37], [-4.81, 6.13, 21.45], [-5.17, 3.72, 20.58], [-10.33, 8.12, 31.01], [-6.63, 0.46, 30.13], [-8.78, 7.25, 29.24], [-11.21, 7.44, 28.26], [-9.33, 8.96, 27.23], [-9.71, 6.52, 26.28], [-7.84, 8.01, 25.31], [-10.25, 8.22, 24.34], [-6.58, 0.52, 23.35], [-8.77, 7.29, 22.34], [-7.11, 2.23, 21.46], [-9.19, 9.12, 20.59], [-4.25, 0.22, 31.01], [-2.32, 1.78, 30.13], [-4.47, 8.57, 29.24], [-6.91, 8.76, 28.26], [-3.24, 1.06, 27.23], [-5.41, 7.84, 26.28], [-1.75, 0.11, 25.31], [-4.17, 0.32, 24.36], [-2.27, 1.84, 23.35], [-4.43, 8.58, 22.4], [-2.78, 3.49, 21.42], [-3.16, 1.03, 20.56], [-8.3, 5.49, 31.01], [-6.38, 7.04, 30.13], [-6.75, 4.62, 29.24], [-9.19, 4.8, 28.26], [-7.3, 6.33, 27.23], [-7.69, 3.89, 26.28], [-5.81, 5.38, 25.31], [-8.23, 5.59, 24.35], [-6.33, 7.09, 23.35], [-6.73, 4.65, 22.37], [-6.85, 8.77, 21.48], [-7.15, 6.39, 20.59], [-3.99, 6.81, 31.01], [-2.07, 8.36, 30.13], [-2.44, 5.94, 29.24], [-4.88, 6.12, 28.26], [-2.99, 7.64, 27.23], [-3.38, 5.21, 26.28], [-1.5, 6.7, 25.3], [-3.91, 6.9, 24.35], [-2.01, 8.41, 23.34], [-2.4, 5.96, 22.32], [-0.76, 0.91, 21.47], [-2.99, 7.79, 20.5], [-1.97, 4.17, 31.01], [-10.68, 5.73, 30.13], [-11.06, 3.3, 29.24], [-2.85, 3.49, 28.26], [-11.61, 5.01, 27.23], [-1.35, 2.57, 26.28], [-10.12, 4.07, 25.3], [-1.89, 4.27, 24.33], [-10.64, 5.8, 23.31], [-11.03, 3.36, 22.31], [-11.19, 7.56, 21.42], [-11.56, 5.26, 20.37]], "largest_force_eV_per_A": 0.066}, "run_times": ["structure search with the learned potential PET-MAD and D3 (129 atoms): 143 s on 16 vCPUs (Intel Xeon).", "r²SCAN+rVV10 relaxation of a slab in our DFT code, 3 runs (45 to 129 atoms): 90 to 458 s each on 16 vCPUs (AMD EPYC).", "r²SCAN+rVV10 single point of a slab in our DFT code, 3 runs (45 to 129 atoms): 56 to 448 s each on 16 vCPUs (AMD EPYC, Intel Xeon)."]}